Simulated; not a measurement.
{"series": "a molecule that takes the H off one passivated site (at H111, a dangling bond on Si, backed by one Ge, one O and one Si) in a stack of SiO₂ on strained Si₀.₅Ge₀.₅(001), by the molecule", "what_changes": "the molecule", "about": "These values are gathered from the members' own records, and the series may have further members that aren't given here. A pair of members is compared in the methods that have both. The methods disagree on it if two put it in opposite orders, each by more than any stated margin, and it's otherwise too close to tell if one is within that margin. Signs are counted likewise. A percentage is null where the mean size is within the margin. Agreement between methods doesn't show that they're right.", "quantities": [{"quantity": "the barrier from the start, in eV", "methods_and_checks": [{"for": ["HF"], "about": "Plane-wave PAW DFT, with waves that fade out about a cutoff of 510 eV and end at 561, the one k-point (¼, ¼, ¼) and 0.01 eV of Gaussian smearing. A learned potential proposed each route, and r²SCAN and HSE06 each relaxed its ends and its elastic band, unless a member's note says otherwise. The other hybrids are single points on HSE06's path, and the other functionals on r²SCAN's. Each member has its own lowest route, so the partner atoms can differ, as well as what the series changes. A route has a start and an end. Each is this route's own local minimum, with the reactants or the products side by side, and their lowest form can lie well under it. A site alone was relaxed once from the clean stack's structure, with no search for lower forms. Against 10 measured activation energies of H₂'s reaction with dangling bonds and of the H's loss, with zero-point terms, HSE06 was 0.35 eV off on average (16% of their size). That missed our marks, but beat predicting no change between like cases. The others' mean misses were: HISS 0.36 eV (17%), r²SCAN 0.39 eV (18%). At the Si and Ge of a channel, its barriers counted from H₂ in the gas were on average 0.33 eV too low (21%), and its energies to free an H atom 0.48 eV too high (18%). Some of the measured barriers count from H₂ dissolved in the oxide, which could move that first error by 0.1 eV (6%) either way. Those are all in Si, SiGe, SiC or SiO₂, and no other material's, passivant's or step's energy was checked. On SiO₂ on strained Si₀.₅Ge₀.₅(001): The disorder of so small a cell leaves a built-in field of about 0.5 V/nm in the film, in HSE06, which shifts its levels with depth."}, {"for": ["H₂", "H₂O"], "about": "Plane-wave PAW DFT, with waves that fade out about a cutoff of 510 eV and end at 561, the one k-point (¼, ¼, ¼) and 0.01 eV of Gaussian smearing. A learned potential proposed each route, and r²SCAN and HSE06 each relaxed its ends and its elastic band, unless a member's note says otherwise. The other hybrids are single points on HSE06's path, and the other functionals on r²SCAN's. Each member has its own lowest route, so the partner atoms can differ, as well as what the series changes. A route has a start and an end. Each is this route's own local minimum, with the reactants or the products side by side, and their lowest form can lie well under it. Against 10 measured activation energies of H₂'s reaction with dangling bonds and of the H's loss, with zero-point terms, HSE06 was 0.35 eV off on average (16% of their size). That missed our marks, but beat predicting no change between like cases. The others' mean misses were: HISS 0.36 eV (17%), r²SCAN 0.39 eV (18%). At the Si and Ge of a channel, its barriers counted from H₂ in the gas were on average 0.33 eV too low (21%), and its energies to free an H atom 0.48 eV too high (18%). Some of the measured barriers count from H₂ dissolved in the oxide, which could move that first error by 0.1 eV (6%) either way. Those are all in Si, SiGe, SiC or SiO₂, and no other material's, passivant's or step's energy was checked. On SiO₂ on strained Si₀.₅Ge₀.₅(001): The disorder of so small a cell leaves a built-in field of about 0.5 V/nm in the film, in HSE06, which shifts its levels with depth."}], "members": [{"member": "HF", "note": "In r²SCAN another route's end, with the products placed otherwise, lies 0.41 eV under this one's, so the barrier from there is that much higher.", "HSE06": 1.32, "HISS": 1.43, "r²SCAN": 1.2, "r²SCAN+rVV10": 1.19, "RPBE": 1.17}, {"member": "H₂", "note": "In r²SCAN another route's start, with the reactants placed otherwise, lies 0.37 eV under this one's, so the barrier from there is that much higher. In r²SCAN another route's end, with the products placed otherwise, lies 0.20 eV under this one's, so the barrier from there is that much higher.", "HSE06": 1.57, "HISS": 1.77, "r²SCAN": 1.59, "r²SCAN+rVV10": 1.58, "RPBE": 1.48}, {"member": "H₂O", "note": "In HSE06 the step between the relaxed ends differs from its name, as Si112–O210 also breaks. In HSE06 and r²SCAN the program warned that an end may lie above its minimum, which would make the barrier from it too low. The two paths differ in whether Si112–O210 changes, so some of the functionals' spread may come from that.", "HSE06": 1.63, "HISS": 1.76, "r²SCAN": 1.52, "r²SCAN+rVV10": 1.5, "RPBE": 1.55}], "agreement": {"margin": 0.05, "all methods": {"on_each_member's_sign": {"agree": 3, "disagree": 0}, "on_each_pair's_order": {"agree": 2, "disagree": 1}}, "HISS against HSE06": {"on_each_member's_sign": {"agree": 3, "disagree": 0}, "on_each_pair's_order": {"agree": 2, "disagree": 0, "too_close_to_tell": 1}, "mean_difference": 0.147, "mean_absolute_difference_as_percent_of_the_mean_size": 9.7, "mean_absolute_difference_in_changes_between_members_as_percent_of_their_mean_size": 29.0}, "r²SCAN against HSE06": {"on_each_member's_sign": {"agree": 3, "disagree": 0}, "on_each_pair's_order": {"agree": 2, "disagree": 1}, "mean_difference": -0.07, "mean_absolute_difference_as_percent_of_the_mean_size": 5.5, "mean_absolute_difference_in_changes_between_members_as_percent_of_their_mean_size": 45.2}, "r²SCAN+rVV10 against HSE06": {"on_each_member's_sign": {"agree": 3, "disagree": 0}, "on_each_pair's_order": {"agree": 2, "disagree": 1}, "mean_difference": -0.0833, "mean_absolute_difference_as_percent_of_the_mean_size": 6.0, "mean_absolute_difference_in_changes_between_members_as_percent_of_their_mean_size": 45.2}, "RPBE against HSE06": {"on_each_member's_sign": {"agree": 3, "disagree": 0}, "on_each_pair's_order": {"agree": 3, "disagree": 0}, "mean_difference": -0.107, "mean_absolute_difference_as_percent_of_the_mean_size": 7.1, "mean_absolute_difference_in_changes_between_members_as_percent_of_their_mean_size": 22.6}}}, {"quantity": "the reverse barrier, in eV", "methods_and_checks": [{"for": ["HF"], "about": "Plane-wave PAW DFT, with waves that fade out about a cutoff of 510 eV and end at 561, the one k-point (¼, ¼, ¼) and 0.01 eV of Gaussian smearing. A learned potential proposed each route, and r²SCAN and HSE06 each relaxed its ends and its elastic band, unless a member's note says otherwise. The other hybrids are single points on HSE06's path, and the other functionals on r²SCAN's. Each member has its own lowest route, so the partner atoms can differ, as well as what the series changes. A route has a start and an end. Each is this route's own local minimum, with the reactants or the products side by side, and their lowest form can lie well under it. A site alone was relaxed once from the clean stack's structure, with no search for lower forms. Against 10 measured activation energies of H₂'s reaction with dangling bonds and of the H's loss, with zero-point terms, HSE06 was 0.35 eV off on average (16% of their size). That missed our marks, but beat predicting no change between like cases. The others' mean misses were: HISS 0.36 eV (17%), r²SCAN 0.39 eV (18%). At the Si and Ge of a channel, its barriers counted from H₂ in the gas were on average 0.33 eV too low (21%), and its energies to free an H atom 0.48 eV too high (18%). Some of the measured barriers count from H₂ dissolved in the oxide, which could move that first error by 0.1 eV (6%) either way. Those are all in Si, SiGe, SiC or SiO₂, and no other material's, passivant's or step's energy was checked. On SiO₂ on strained Si₀.₅Ge₀.₅(001): The disorder of so small a cell leaves a built-in field of about 0.5 V/nm in the film, in HSE06, which shifts its levels with depth."}, {"for": ["H₂", "H₂O"], "about": "Plane-wave PAW DFT, with waves that fade out about a cutoff of 510 eV and end at 561, the one k-point (¼, ¼, ¼) and 0.01 eV of Gaussian smearing. A learned potential proposed each route, and r²SCAN and HSE06 each relaxed its ends and its elastic band, unless a member's note says otherwise. The other hybrids are single points on HSE06's path, and the other functionals on r²SCAN's. Each member has its own lowest route, so the partner atoms can differ, as well as what the series changes. A route has a start and an end. Each is this route's own local minimum, with the reactants or the products side by side, and their lowest form can lie well under it. Against 10 measured activation energies of H₂'s reaction with dangling bonds and of the H's loss, with zero-point terms, HSE06 was 0.35 eV off on average (16% of their size). That missed our marks, but beat predicting no change between like cases. The others' mean misses were: HISS 0.36 eV (17%), r²SCAN 0.39 eV (18%). At the Si and Ge of a channel, its barriers counted from H₂ in the gas were on average 0.33 eV too low (21%), and its energies to free an H atom 0.48 eV too high (18%). Some of the measured barriers count from H₂ dissolved in the oxide, which could move that first error by 0.1 eV (6%) either way. Those are all in Si, SiGe, SiC or SiO₂, and no other material's, passivant's or step's energy was checked. On SiO₂ on strained Si₀.₅Ge₀.₅(001): The disorder of so small a cell leaves a built-in field of about 0.5 V/nm in the film, in HSE06, which shifts its levels with depth."}], "members": [{"member": "HF", "note": "In r²SCAN another route's end, with the products placed otherwise, lies 0.41 eV under this one's, so the barrier from there is that much higher.", "HSE06": 1.65, "HISS": 1.79, "r²SCAN": 1.64, "r²SCAN+rVV10": 1.64, "RPBE": 1.51}, {"member": "H₂", "note": "In r²SCAN another route's start, with the reactants placed otherwise, lies 0.37 eV under this one's, so the barrier from there is that much higher. In r²SCAN another route's end, with the products placed otherwise, lies 0.20 eV under this one's, so the barrier from there is that much higher.", "HSE06": 1.47, "HISS": 1.6, "r²SCAN": 1.39, "r²SCAN+rVV10": 1.38, "RPBE": 1.39}, {"member": "H₂O", "note": "In HSE06 the step between the relaxed ends differs from its name, as Si112–O210 also breaks. In HSE06 and r²SCAN the program warned that an end may lie above its minimum, which would make the barrier from it too low. The two paths differ in whether Si112–O210 changes, so some of the functionals' spread may come from that.", "HSE06": 1.48, "HISS": 1.64, "r²SCAN": 1.44, "r²SCAN+rVV10": 1.43, "RPBE": 1.37}], "agreement": {"margin": 0.05, "all methods": {"on_each_member's_sign": {"agree": 3, "disagree": 0}, "on_each_pair's_order": {"agree": 2, "disagree": 0, "too_close_to_tell": 1}}, "HISS against HSE06": {"on_each_member's_sign": {"agree": 3, "disagree": 0}, "on_each_pair's_order": {"agree": 2, "disagree": 0, "too_close_to_tell": 1}, "mean_difference": 0.143, "mean_absolute_difference_as_percent_of_the_mean_size": 9.3, "mean_absolute_difference_in_changes_between_members_as_percent_of_their_mean_size": 16.7}, "r²SCAN against HSE06": {"on_each_member's_sign": {"agree": 3, "disagree": 0}, "on_each_pair's_order": {"agree": 2, "disagree": 0, "too_close_to_tell": 1}, "mean_difference": -0.0433, "mean_absolute_difference_as_percent_of_the_mean_size": 2.8, "mean_absolute_difference_in_changes_between_members_as_percent_of_their_mean_size": 38.9}, "r²SCAN+rVV10 against HSE06": {"on_each_member's_sign": {"agree": 3, "disagree": 0}, "on_each_pair's_order": {"agree": 2, "disagree": 0, "too_close_to_tell": 1}, "mean_difference": -0.05, "mean_absolute_difference_as_percent_of_the_mean_size": 3.3, "mean_absolute_difference_in_changes_between_members_as_percent_of_their_mean_size": 44.4}, "RPBE against HSE06": {"on_each_member's_sign": {"agree": 3, "disagree": 0}, "on_each_pair's_order": {"agree": 2, "disagree": 0, "too_close_to_tell": 1}, "mean_difference": -0.11, "mean_absolute_difference_as_percent_of_the_mean_size": 7.2, "mean_absolute_difference_in_changes_between_members_as_percent_of_their_mean_size": 33.3}}}, {"quantity": "the reaction energy, in eV", "methods_and_checks": [{"for": ["HF"], "about": "Plane-wave PAW DFT, with waves that fade out about a cutoff of 510 eV and end at 561, the one k-point (¼, ¼, ¼) and 0.01 eV of Gaussian smearing. A learned potential proposed each route, and r²SCAN and HSE06 each relaxed its ends and its elastic band, unless a member's note says otherwise. The other hybrids are single points on HSE06's path, and the other functionals on r²SCAN's. Each member has its own lowest route, so the partner atoms can differ, as well as what the series changes. A route has a start and an end. Each is this route's own local minimum, with the reactants or the products side by side, and their lowest form can lie well under it. A site alone was relaxed once from the clean stack's structure, with no search for lower forms. Against 10 measured activation energies of H₂'s reaction with dangling bonds and of the H's loss, with zero-point terms, HSE06 was 0.35 eV off on average (16% of their size). That missed our marks, but beat predicting no change between like cases. The others' mean misses were: HISS 0.36 eV (17%), r²SCAN 0.39 eV (18%). At the Si and Ge of a channel, its barriers counted from H₂ in the gas were on average 0.33 eV too low (21%), and its energies to free an H atom 0.48 eV too high (18%). Some of the measured barriers count from H₂ dissolved in the oxide, which could move that first error by 0.1 eV (6%) either way. Those are all in Si, SiGe, SiC or SiO₂, and no other material's, passivant's or step's energy was checked. On SiO₂ on strained Si₀.₅Ge₀.₅(001): The disorder of so small a cell leaves a built-in field of about 0.5 V/nm in the film, in HSE06, which shifts its levels with depth."}, {"for": ["H₂", "H₂O"], "about": "Plane-wave PAW DFT, with waves that fade out about a cutoff of 510 eV and end at 561, the one k-point (¼, ¼, ¼) and 0.01 eV of Gaussian smearing. A learned potential proposed each route, and r²SCAN and HSE06 each relaxed its ends and its elastic band, unless a member's note says otherwise. The other hybrids are single points on HSE06's path, and the other functionals on r²SCAN's. Each member has its own lowest route, so the partner atoms can differ, as well as what the series changes. A route has a start and an end. Each is this route's own local minimum, with the reactants or the products side by side, and their lowest form can lie well under it. Against 10 measured activation energies of H₂'s reaction with dangling bonds and of the H's loss, with zero-point terms, HSE06 was 0.35 eV off on average (16% of their size). That missed our marks, but beat predicting no change between like cases. The others' mean misses were: HISS 0.36 eV (17%), r²SCAN 0.39 eV (18%). At the Si and Ge of a channel, its barriers counted from H₂ in the gas were on average 0.33 eV too low (21%), and its energies to free an H atom 0.48 eV too high (18%). Some of the measured barriers count from H₂ dissolved in the oxide, which could move that first error by 0.1 eV (6%) either way. Those are all in Si, SiGe, SiC or SiO₂, and no other material's, passivant's or step's energy was checked. On SiO₂ on strained Si₀.₅Ge₀.₅(001): The disorder of so small a cell leaves a built-in field of about 0.5 V/nm in the film, in HSE06, which shifts its levels with depth."}], "members": [{"member": "HF", "note": "In r²SCAN another route's end, with the products placed otherwise, lies 0.41 eV under this one's, so the barrier from there is that much higher.", "HSE06": -0.33, "HISS": -0.37, "r²SCAN": -0.44, "r²SCAN+rVV10": -0.44, "RPBE": -0.33}, {"member": "H₂", "note": "In r²SCAN another route's start, with the reactants placed otherwise, lies 0.37 eV under this one's, so the barrier from there is that much higher. In r²SCAN another route's end, with the products placed otherwise, lies 0.20 eV under this one's, so the barrier from there is that much higher.", "HSE06": 0.11, "HISS": 0.18, "r²SCAN": 0.2, "r²SCAN+rVV10": 0.2, "RPBE": 0.08}, {"member": "H₂O", "note": "In HSE06 the step between the relaxed ends differs from its name, as Si112–O210 also breaks. In HSE06 and r²SCAN the program warned that an end may lie above its minimum, which would make the barrier from it too low. The two paths differ in whether Si112–O210 changes, so some of the functionals' spread may come from that.", "HSE06": 0.16, "HISS": 0.12, "r²SCAN": 0.08, "r²SCAN+rVV10": 0.07, "RPBE": 0.19}], "agreement": {"margin": 0.05, "all methods": {"on_each_member's_sign": {"agree": 3, "disagree": 0}, "on_each_pair's_order": {"agree": 2, "disagree": 1}}, "HISS against HSE06": {"on_each_member's_sign": {"agree": 3, "disagree": 0}, "on_each_pair's_order": {"agree": 2, "disagree": 0, "too_close_to_tell": 1}, "mean_difference": -0.00333, "mean_absolute_difference_as_percent_of_the_mean_size": 25.0, "mean_absolute_difference_in_changes_between_members_as_percent_of_their_mean_size": 22.4}, "r²SCAN against HSE06": {"on_each_member's_sign": {"agree": 3, "disagree": 0}, "on_each_pair's_order": {"agree": 2, "disagree": 0, "too_close_to_tell": 1}, "mean_difference": -0.0333, "mean_absolute_difference_as_percent_of_the_mean_size": 46.7, "mean_absolute_difference_in_changes_between_members_as_percent_of_their_mean_size": 40.8}, "r²SCAN+rVV10 against HSE06": {"on_each_member's_sign": {"agree": 3, "disagree": 0}, "on_each_pair's_order": {"agree": 2, "disagree": 0, "too_close_to_tell": 1}, "mean_difference": -0.0367, "mean_absolute_difference_as_percent_of_the_mean_size": 48.3, "mean_absolute_difference_in_changes_between_members_as_percent_of_their_mean_size": 40.8}, "RPBE against HSE06": {"on_each_member's_sign": {"agree": 3, "disagree": 0}, "on_each_pair's_order": {"agree": 2, "disagree": 0, "too_close_to_tell": 1}, "mean_difference": 0.0, "mean_absolute_difference_as_percent_of_the_mean_size": 10.0, "mean_absolute_difference_in_changes_between_members_as_percent_of_their_mean_size": 12.2}}}, {"quantity": "the top's height over the separated reactants, with the site neutral, any molecule in the gas and any carrier at the band edge of Si₀.₅Ge₀.₅, in eV", "methods_and_checks": [{"for": ["HF"], "about": "Plane-wave PAW DFT, with waves that fade out about a cutoff of 510 eV and end at 561, the one k-point (¼, ¼, ¼) and 0.01 eV of Gaussian smearing. A learned potential proposed each route, and r²SCAN and HSE06 each relaxed its ends and its elastic band, unless a member's note says otherwise. The other hybrids are single points on HSE06's path, and the other functionals on r²SCAN's. Each member has its own lowest route, so the partner atoms can differ, as well as what the series changes. A route has a start and an end. Each is this route's own local minimum, with the reactants or the products side by side, and their lowest form can lie well under it. A site alone was relaxed once from the clean stack's structure, with no search for lower forms. Against 10 measured activation energies of H₂'s reaction with dangling bonds and of the H's loss, with zero-point terms, HSE06 was 0.35 eV off on average (16% of their size). That missed our marks, but beat predicting no change between like cases. The others' mean misses were: HISS 0.36 eV (17%), r²SCAN 0.39 eV (18%). At the Si and Ge of a channel, its barriers counted from H₂ in the gas were on average 0.33 eV too low (21%), and its energies to free an H atom 0.48 eV too high (18%). Some of the measured barriers count from H₂ dissolved in the oxide, which could move that first error by 0.1 eV (6%) either way. Those are all in Si, SiGe, SiC or SiO₂, and no other material's, passivant's or step's energy was checked. On SiO₂ on strained Si₀.₅Ge₀.₅(001): The disorder of so small a cell leaves a built-in field of about 0.5 V/nm in the film, in HSE06, which shifts its levels with depth."}, {"for": ["H₂", "H₂O"], "about": "Plane-wave PAW DFT, with waves that fade out about a cutoff of 510 eV and end at 561, the one k-point (¼, ¼, ¼) and 0.01 eV of Gaussian smearing. A learned potential proposed each route, and r²SCAN and HSE06 each relaxed its ends and its elastic band, unless a member's note says otherwise. The other hybrids are single points on HSE06's path, and the other functionals on r²SCAN's. Each member has its own lowest route, so the partner atoms can differ, as well as what the series changes. A route has a start and an end. Each is this route's own local minimum, with the reactants or the products side by side, and their lowest form can lie well under it. Against 10 measured activation energies of H₂'s reaction with dangling bonds and of the H's loss, with zero-point terms, HSE06 was 0.35 eV off on average (16% of their size). That missed our marks, but beat predicting no change between like cases. The others' mean misses were: HISS 0.36 eV (17%), r²SCAN 0.39 eV (18%). At the Si and Ge of a channel, its barriers counted from H₂ in the gas were on average 0.33 eV too low (21%), and its energies to free an H atom 0.48 eV too high (18%). Some of the measured barriers count from H₂ dissolved in the oxide, which could move that first error by 0.1 eV (6%) either way. Those are all in Si, SiGe, SiC or SiO₂, and no other material's, passivant's or step's energy was checked. On SiO₂ on strained Si₀.₅Ge₀.₅(001): The disorder of so small a cell leaves a built-in field of about 0.5 V/nm in the film, in HSE06, which shifts its levels with depth."}], "members": [{"member": "HF", "note": "In r²SCAN another route's end, with the products placed otherwise, lies 0.41 eV under this one's, so the barrier from there is that much higher.", "HSE06": 1.54, "HISS": 1.62, "r²SCAN": 1.19, "r²SCAN+rVV10": 1.02, "RPBE": 1.73}, {"member": "H₂", "note": "In r²SCAN another route's start, with the reactants placed otherwise, lies 0.37 eV under this one's, so the barrier from there is that much higher. In r²SCAN another route's end, with the products placed otherwise, lies 0.20 eV under this one's, so the barrier from there is that much higher.", "HSE06": 2.29, "HISS": 2.44, "r²SCAN": 2.24, "r²SCAN+rVV10": 2.14, "RPBE": 2.5}, {"member": "H₂O", "note": "In HSE06 the step between the relaxed ends differs from its name, as Si112–O210 also breaks. In HSE06 and r²SCAN the program warned that an end may lie above its minimum, which would make the barrier from it too low. The two paths differ in whether Si112–O210 changes, so some of the functionals' spread may come from that.", "HSE06": 2.04, "HISS": 2.15, "r²SCAN": 1.68, "r²SCAN+rVV10": 1.45, "RPBE": 2.34}], "agreement": {"margin": 0.05, "all methods": {"on_each_member's_sign": {"agree": 3, "disagree": 0}, "on_each_pair's_order": {"agree": 3, "disagree": 0}}, "HISS against HSE06": {"on_each_member's_sign": {"agree": 3, "disagree": 0}, "on_each_pair's_order": {"agree": 3, "disagree": 0}, "mean_difference": 0.113, "mean_absolute_difference_as_percent_of_the_mean_size": 5.8, "mean_absolute_difference_in_changes_between_members_as_percent_of_their_mean_size": 9.3}, "r²SCAN against HSE06": {"on_each_member's_sign": {"agree": 3, "disagree": 0}, "on_each_pair's_order": {"agree": 3, "disagree": 0}, "mean_difference": -0.253, "mean_absolute_difference_as_percent_of_the_mean_size": 12.9, "mean_absolute_difference_in_changes_between_members_as_percent_of_their_mean_size": 41.3}, "r²SCAN+rVV10 against HSE06": {"on_each_member's_sign": {"agree": 3, "disagree": 0}, "on_each_pair's_order": {"agree": 3, "disagree": 0}, "mean_difference": -0.42, "mean_absolute_difference_as_percent_of_the_mean_size": 21.5, "mean_absolute_difference_in_changes_between_members_as_percent_of_their_mean_size": 58.7}, "RPBE against HSE06": {"on_each_member's_sign": {"agree": 3, "disagree": 0}, "on_each_pair's_order": {"agree": 3, "disagree": 0}, "mean_difference": 0.233, "mean_absolute_difference_as_percent_of_the_mean_size": 11.9, "mean_absolute_difference_in_changes_between_members_as_percent_of_their_mean_size": 14.7}}}]}